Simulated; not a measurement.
{"formula": "La2PdPt6B", "space_group": "R-3m", "property": "Bader charges", "method": {"name": "r²SCAN, with Bader's analysis of the density", "program": "our DFT code", "known_error": "In our tests on over 100 crystals, our DFT code's and VASP's mean charges of an element differed by 0.01 e in the median, and by about 0.3 e at most, in perchlorates, where our DFT code's match a calculation with all the electrons."}, "notes": ["A Bader charge is not an oxidation state: in a salt it's usually smaller, and in an alloy it also counts how the atoms share the space.", "Our own script averages the atoms' charges, and gives any maximum of the density on a bond between two like atoms of a non-metal or metalloid to those atoms.", "Electrons between the atoms, as in an electride, count as an atom's unless the density has a maximum there.", "The values leave out spin–orbit coupling."], "values": {"mean_charges_e": {"La": 1.7, "Pd": -0.35, "Pt": -0.57, "B": 0.38}, "mean_basin_volumes_Å3": {"La": 20.5, "Pd": 17.9, "Pt": 20.6, "B": 5.2}}, "structure": {"cell": {"a": 5.61, "c": 20.664}, "sites": [["La", "6c", 0, 0, 0.2876], ["Pd", "3a", 0, 0, 0], ["Pt", "18h", 0.1613, 0.8387, 0.1055], ["B", "3b", 0, 0, 0.5]], "relaxed_in": "r²SCAN", "starting_structure": "a calculated one from the Alexandria database"}, "ground_state": {"method": "r²SCAN", "program": "our DFT code", "energy_above_hull_meV_per_atom": 71, "magnetic_order": "none"}, "run_times": {"this_property": ["Our DFT code, r²SCAN single point with Bader charges (10 atoms, 675 k-points): 61 s on 4 vCPUs (Intel Xeon)."]}}